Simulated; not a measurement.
{"formula": "TlCuHgBr4", "space_group": "P2_1/m", "property": "electric field gradients and quadrupole couplings", "method": {"name": "r²SCAN+rVV10", "program": "dft", "known_error": "These runs use's own PAW data, which differ from the ground state's."}, "notes": ["The gradients are for atoms at rest. Vzz is the tensor's principal value of largest size. A coupling is the size of eQVzz/h, for the isotope's tabulated quadrupole moment Q (Stone, IAEA, INDC(NDS)-0833, 2021). A site's number counts its element's sites in the structure's order.", "Spin–orbit coupling is left out, which can move the gradients at and beside Tl and Hg. In our tests it moved some heavy elements' by next to nothing, and Bi's in Bi₂Se₃ by over half.", "We haven't compared a gradient at Tl and Hg with measurement, so the known error doesn't cover it.", "The remaining notes are on the crystal's structure and ground state.", "r²SCAN binds monovalent Cu in halides too weakly against divalent Cu and the metal, by 0.3 to 0.5 eV for each Cu atom in our tests against measurement. So it makes the real CuCl, CuBr and CuI unstable, and halides with less Cu too stable.", "r²SCAN+rVV10 puts Cu's and Ag's filled d levels too high, so such a compound's gap is typically 1 to 2 eV too narrow, and can close."], "caution": "Some of these results are doubtful; see the notes after them.", "structure": {"cell": {"a": 5.963, "b": 7.661, "c": 9.125, "beta": 109.12}, "sites": [["Tl", "2e", 0.2616, 0.25, 0.0634], ["Cu", "2e", 0.8819, 0.25, 0.6921], ["Hg", "2e", 0.2132, 0.25, 0.5713], ["Br", "2e", 0.5376, 0.25, 0.4466], ["Br", "2e", 0.6592, 0.25, 0.8761], ["Br", "4f", 0.0757, -0.0274, 0.7337]], "relaxed_in": "r²SCAN+rVV10", "starting_structure": "a calculated one from the Alexandria database"}, "values": {"sites": {"Tl": {"Vzz_1e21_V_per_m2": 6.85, "asymmetry": 0.56}, "Cu": {"Vzz_1e21_V_per_m2": 6.75, "asymmetry": 0.33, "isotope": "63Cu", "quadrupole_coupling_size_MHz": 35.9, "highest_NQR_line_MHz": 18.3}, "Hg": {"Vzz_1e21_V_per_m2": -32.1, "asymmetry": 0.24, "Vzz_axis": "along its bonds to Br and Cu", "isotope": "201Hg", "quadrupole_coupling_size_MHz": 300, "highest_NQR_line_MHz": 152}, "Br1": {"Vzz_1e21_V_per_m2": 34.6, "asymmetry": 0.81, "isotope": "79Br", "quadrupole_coupling_size_MHz": 258, "highest_NQR_line_MHz": 142}, "Br2": {"Vzz_1e21_V_per_m2": 13.9, "asymmetry": 0.78, "isotope": "79Br", "quadrupole_coupling_size_MHz": 103, "highest_NQR_line_MHz": 56.7}, "Br3": {"Vzz_1e21_V_per_m2": 27.5, "asymmetry": 0.28, "isotope": "79Br", "quadrupole_coupling_size_MHz": 205, "highest_NQR_line_MHz": 104}}}, "ground_state": {"method": "r²SCAN+rVV10", "program": "dft", "energy_above_hull_meV_per_atom": 37, "magnetic_order": "none"}, "notes_on_the_results": {"notes": ["Where the asymmetry is near 1, Vzz's sign and axis say little.", "The remaining notes are on the crystal's structure and ground state.", "The crystal's relaxation moved far from the starting structure."]}, "run_times": {"this_property": ["r²SCAN+rVV10 single point with electric field gradients (14 atoms, 120 k-points): 48 s on 4 vCPUs (Intel Xeon)."]}}